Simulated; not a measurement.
{"material": "amorphous SiO₂/largely crystalline HfO₂ with an oxide layer of 75% Tc and 25% Nb", "family": "dipole layers between amorphous silica and largely crystalline hafnia", "design": {"dopant": "Nb", "codopant": "Tc", "share": 75}, "added_cations_1e14_per_cm2": {"Nb": 1.81, "Tc": 5.44}, "method": "Learned potentials made this structure. NEP89 quenched the two films, and PET-MAD relaxed them, and then, with every mass set to 25 u, melted the middle of the stack at 5000 K, held it at 3200 K for 4.5 ps, cooled it to 1400 K in 9 ps and then to 100 K, and relaxed it. r²SCAN at 500 eV (PAW, Γ point, dipole correction) then relaxed it for up to 12 steps, towards 0.12 eV/Å. Atoms tagged 0 stayed where the potentials put them, and those tagged 2 moved as one body. The undoped stacks' and crystalline oxides' values were calculated beforehand in the DFT code, with the same PAW files. A threshold shift is the vacuum step of a blank, which is the same stack with a layer of HfO₂, less this stack's. In trials with Tc alone, no chain of bonds joined the silica to the hafnia in 8 of 11 cells. The shift of such a cell is that of two separate faces with the oxide between them, and not of a bonded gate stack.", "check_against_measurements": "This method missed its check: for six elements, differences between mean shifts were 0.32 V off, where 0.25 was allowed and predicting no change gives 0.44. That supports a large change's direction, and not its size. The other quantities are unchecked. No measured shift was compared for Nb. No measured shift was compared for Tc.", "limits": "There is no silicon channel, gate metal or fixed charge, and the layer was put at the interface by hand. The potentials have no explicit long-range electrostatics. PET-MAD's energies favour large dipoles more than r²SCAN's do, so it probably exaggerates differences between layers. The slab's free faces can set its gap. The melt's height is fixed by an assumed volume for each oxide, which the added thickness mostly repeats.", "note": "This is one small glass. Its step scatters from glass to glass by 0.6 to 1.2 V, depending on the layer, so only the mean of many is a prediction. A state's shares are as the DFT code divides it among the atoms, and another division would give other shares.", "zero_of_the_shifts": "The blank only adds HfO₂ to HfO₂, which should shift nothing, yet its vacuum step lies 0.26 ± 0.05 V from that of the stack with no layer, for an unknown cause. So the zero of these shifts is unsure by about that much, and those from the blank were mostly more negative than the measured ones.", "r2SCAN": {"vacuum_step_hafnia_less_silica_eV": -0.608, "slab_gap_eV": 0.481, "highest_filled_state_shares": {"O": 0.95, "Si": 0.0, "Hf": 0.05, "Tc": 0.0, "Nb": 0.0}, "lowest_empty_state_shares": {"O": 0.48, "Si": 0.01, "Hf": 0.0, "Tc": 0.51, "Nb": 0.0}, "threshold_shift_V": -0.854, "largest_force_left_eV_per_angstrom": 0.588, "dopants": {"Nb": {"effective_coordination_number": 4.26, "oxygen_bond_angstrom": 1.891, "share_of_its_oxygens_on_Si": 0.12, "share_of_its_oxygens_on_Hf": 0.75}, "Tc": {"effective_coordination_number": 3.94, "oxygen_bond_angstrom": 1.736, "share_of_its_oxygens_on_Si": 0.12, "share_of_its_oxygens_on_Hf": 0.42}}, "Si_O_Si_bridges": 46, "oxygens_on_one_Si": 4, "O_O_bonds": 0}, "structure_from_the_learned_potentials": {"cell_angstrom": [10.5, 10.5, 32.0], "elements": "O Si O O O O O O O O O O O Si Si Si O O Si Si O O O O Si Si O Si Si O Si O Si O O O O Si O Si Si O O O Si O O O O O Si O O O O O O O Si O Si O Si O O Si Si Si Si O O O Hf O O Hf Hf O O O O O O O O O O O O Hf O O O Hf O Hf O O O O O O Hf O Hf O O Hf Hf Hf O O Hf O O O Hf Hf O O O O Hf O Hf Hf O Hf O Hf O Hf O O Hf Hf O O O Hf O O O Hf O O O O Tc O Tc O O O O O Tc O O O Tc O O O O O Nb O O Tc Tc O O O O O Nb O", "tags": "0110011100010000110011011111000110010011100000101001011000011110001100111112112222211121222111121121222111221121222211221121212211222112221112121111111111111111111111111111111111", "positions_angstrom": [[9.02, 7.674, 6.237], [6.026, 8.089, 13.724], [2.987, 7.429, 11.235], [6.569, 7.898, 8.847], [5.704, 0.952, 7.888], [2.029, 9.178, 12.982], [6.578, 6.664, 13.085], [2.471, 1.844, 9.835], [7.184, 9.766, 6.299], [5.627, 4.313, 5.671], [6.888, 3.154, 7.556], [1.204, 3.388, 11.792], [9.786, 10.264, 6.196], [10.114, 6.482, 6.575], [3.222, 9.884, 6.517], [6.782, 3.162, 5.927], [9.994, 8.447, 12.654], [2.142, 6.573, 13.758], [4.653, 4.762, 6.936], [9.652, 3.538, 6.211], [5.736, 6.11, 10.588], [0.538, 7.726, 10.334], [3.261, 10.345, 8.069], [5.827, 2.73, 9.918], [5.782, 5.597, 12.13], [1.918, 6.937, 10.083], [2.037, 9.871, 10.372], [9.881, 7.435, 11.412], [9.175, 4.836, 8.833], [6.327, 1.685, 5.437], [5.993, 0.391, 6.365], [6.903, 9.984, 10.351], [2.738, 10.108, 11.831], [0.166, 2.249, 6.07], [3.303, 5.57, 6.512], [10.171, 5.901, 11.954], [5.41, 5.811, 7.902], [2.508, 6.942, 6.929], [4.343, 10.002, 11.537], [5.51, 2.775, 11.5], [7.724, 8.801, 9.563], [2.224, 7.022, 8.522], [3.272, 8.268, 6.437], [9.987, 6.098, 8.167], [8.67, 9.215, 6.727], [1.891, 0.118, 5.896], [8.5, 7.838, 10.648], [4.352, 3.371, 7.773], [6.061, 1.366, 12.079], [10.084, 5.055, 5.765], [0.534, 0.724, 6.599], [9.801, 4.191, 10.162], [1.067, 7.062, 6.218], [2.329, 1.096, 12.332], [6.271, 4.048, 12.176], [8.748, 9.251, 8.349], [8.274, 3.358, 5.356], [9.363, 3.619, 7.795], [5.638, 2.512, 8.362], [3.919, 3.023, 11.676], [5.959, 10.293, 11.664], [4.391, 8.013, 13.534], [0.465, 4.689, 11.149], [4.597, 10.316, 5.797], [0.81, 0.624, 8.229], [6.348, 6.304, 9.102], [2.453, 2.405, 11.383], [3.403, 6.993, 12.753], [2.168, 0.381, 9.118], [7.698, 5.417, 9.097], [6.539, 9.329, 12.813], [1.712, 5.361, 10.37], [5.409, 5.44, 17.609], [9.65, 1.288, 19.234], [7.335, 8.672, 22.972], [1.985, 0.672, 26.212], [1.896, 5.087, 22.647], [8.751, 3.603, 20.965], [3.734, 7.071, 26.643], [3.734, 9.878, 26.584], [7.233, 9.88, 26.592], [7.236, 1.821, 26.642], [3.735, 4.628, 26.589], [3.983, 8.825, 22.894], [7.195, 0.805, 23.1], [10.425, 9.395, 17.903], [8.975, 4.675, 24.636], [3.944, 2.282, 19.23], [8.983, 7.396, 24.828], [8.984, 0.674, 26.214], [5.483, 9.923, 24.63], [2.196, 0.458, 18.068], [0.129, 6.076, 22.709], [7.434, 1.975, 21.46], [4.145, 5.929, 22.736], [1.985, 5.923, 26.216], [2.464, 8.288, 17.599], [10.495, 8.785, 22.963], [8.974, 9.924, 24.63], [1.739, 1.618, 21.13], [7.232, 4.63, 26.597], [5.484, 4.674, 24.635], [5.486, 0.673, 26.216], [5.479, 8.364, 21.041], [3.477, 2.395, 21.2], [2.838, 9.281, 20.345], [3.734, 1.819, 26.642], [0.235, 3.259, 25.116], [0.098, 7.555, 21.279], [1.887, 5.176, 19.07], [1.982, 4.67, 24.634], [7.135, 3.553, 23.001], [3.736, 8.508, 25.113], [1.985, 2.144, 24.824], [5.485, 7.396, 24.831], [1.982, 9.919, 24.629], [0.027, 2.456, 20.514], [8.656, 10.14, 19.082], [0.232, 9.878, 26.582], [0.235, 7.071, 26.642], [5.346, 3.915, 21.147], [1.628, 9.975, 15.517], [0.235, 8.508, 25.112], [2.166, 7.19, 22.012], [7.235, 3.264, 25.119], [8.891, 9.986, 22.499], [7.236, 7.072, 26.644], [3.735, 3.26, 25.116], [0.295, 3.673, 22.792], [8.979, 4.87, 22.454], [0.236, 1.819, 26.641], [8.983, 5.925, 26.219], [5.487, 2.146, 24.83], [7.027, 5.481, 16.255], [5.775, 9.964, 22.479], [5.486, 5.924, 26.22], [8.985, 2.148, 24.828], [0.233, 4.629, 26.587], [5.2, 0.004, 17.456], [7.031, 7.132, 20.327], [3.682, 3.466, 23.02], [1.984, 7.393, 24.826], [0.609, 3.744, 19.111], [7.234, 8.513, 25.116], [7.332, 8.379, 18.812], [3.86, 6.774, 20.095], [5.601, 3.307, 17.175], [1.529, 5.607, 16.519], [1.525, 9.647, 17.281], [8.819, 6.509, 21.077], [2.47, 5.352, 15.132], [6.452, 8.476, 15.226], [2.495, 4.4, 20.875], [2.225, 3.788, 14.607], [6.417, 5.638, 19.306], [6.739, 5.954, 22.292], [8.771, 5.108, 16.408], [9.352, 1.344, 21.905], [8.956, 3.503, 16.887], [10.461, 8.099, 15.205], [3.557, 8.042, 21.203], [10.012, 0.113, 14.135], [0.997, 6.796, 19.696], [4.101, 5.526, 15.581], [3.584, 4.995, 18.112], [4.23, 5.606, 12.623], [5.413, 1.854, 18.235], [7.419, 10.41, 20.81], [4.968, 1.136, 21.661], [0.425, 9.231, 14.065], [5.442, 4.777, 22.606], [5.321, 7.461, 17.452], [9.435, 6.113, 17.607], [9.577, 5.36, 14.928], [6.77, 1.978, 19.437], [9.57, 9.128, 20.603], [6.328, 9.022, 17.095], [7.849, 10.151, 17.21]]}, "structure_after_r2SCAN": {"cell_angstrom": [10.5, 10.5, 32.0], "elements": "O Si O O O O O O O O O O O Si Si Si O O Si Si O O O O Si Si O Si Si O Si O Si O O O O Si O Si Si O O O Si O O O O O Si O O O O O O O Si O Si O Si O O Si Si Si Si O O O Hf O O Hf Hf O O O O O O O O O O O O Hf O O O Hf O Hf O O O O O O Hf O Hf O O Hf Hf Hf O O Hf O O O Hf Hf O O O O Hf O Hf Hf O Hf O Hf O Hf O O Hf Hf O O O Hf O O O Hf O O O O Tc O Tc O O O O O Tc O O O Tc O O O O O Nb O O Tc Tc O O O O O Nb O", "tags": "0110011100010000110011011111000110010011100000101001011000011110001100111112112222211121222111121121222111221121222211221121212211222112221112121111111111111111111111111111111111", "positions_angstrom": [[9.02, 7.674, 6.237], [6.148, 7.969, 13.627], [2.996, 7.352, 11.274], [6.569, 7.898, 8.847], [5.704, 0.952, 7.888], [2.105, 9.076, 12.948], [6.663, 6.57, 12.935], [2.473, 1.827, 9.847], [7.184, 9.766, 6.299], [5.627, 4.313, 5.671], [6.888, 3.154, 7.556], [1.198, 3.354, 11.78], [9.786, 10.264, 6.196], [10.114, 6.482, 6.575], [3.222, 9.884, 6.517], [6.782, 3.162, 5.927], [10.062, 8.488, 12.611], [2.272, 6.482, 13.899], [4.653, 4.762, 6.936], [9.652, 3.538, 6.211], [5.682, 6.056, 10.539], [0.57, 7.704, 10.321], [3.261, 10.345, 8.069], [5.8, 2.677, 9.92], [5.784, 5.518, 12.063], [1.948, 6.899, 10.09], [2.05, 9.842, 10.349], [9.908, 7.43, 11.386], [9.175, 4.836, 8.833], [6.327, 1.685, 5.437], [5.993, 0.391, 6.365], [6.917, 9.986, 10.328], [2.763, 10.054, 11.804], [0.166, 2.249, 6.07], [3.303, 5.57, 6.512], [10.201, 5.909, 11.955], [5.41, 5.811, 7.902], [2.508, 6.942, 6.929], [4.364, 9.947, 11.507], [5.505, 2.713, 11.503], [7.73, 8.797, 9.556], [2.224, 7.022, 8.522], [3.272, 8.268, 6.437], [9.987, 6.098, 8.167], [8.67, 9.215, 6.727], [1.891, 0.118, 5.896], [8.52, 7.843, 10.644], [4.352, 3.371, 7.773], [6.06, 1.311, 12.087], [10.084, 5.055, 5.765], [0.534, 0.724, 6.599], [9.784, 4.197, 10.173], [1.067, 7.062, 6.218], [2.327, 1.03, 12.324], [6.293, 3.984, 12.134], [8.748, 9.251, 8.349], [8.274, 3.358, 5.356], [9.363, 3.619, 7.795], [5.638, 2.512, 8.362], [3.919, 2.962, 11.708], [5.972, 10.248, 11.644], [4.504, 7.92, 13.547], [0.468, 4.669, 11.148], [4.597, 10.316, 5.797], [0.81, 0.624, 8.229], [6.348, 6.304, 9.102], [2.449, 2.361, 11.404], [3.443, 6.933, 12.807], [2.168, 0.381, 9.118], [7.698, 5.417, 9.097], [6.581, 9.268, 12.76], [1.706, 5.322, 10.342], [6.226, 4.838, 17.635], [10.606, 0.354, 19.01], [8.055, 7.857, 22.721], [2.769, -0.14, 25.998], [2.728, 4.304, 22.433], [9.567, 2.708, 20.756], [4.518, 6.258, 26.43], [4.518, 9.065, 26.37], [8.017, 9.067, 26.378], [8.02, 1.009, 26.429], [4.519, 3.816, 26.376], [4.736, 8.07, 22.688], [8.003, 0.028, 22.965], [10.922, 8.557, 17.76], [9.758, 3.863, 24.422], [4.977, 1.532, 19.034], [9.767, 6.584, 24.614], [9.768, -0.138, 26.0], [6.267, 9.111, 24.417], [2.625, -0.214, 18.028], [0.949, 5.24, 22.529], [8.17, 1.2, 21.32], [4.79, 5.131, 22.649], [2.769, 5.11, 26.003], [3.032, 7.701, 17.272], [11.255, 8.005, 22.674], [9.757, 9.111, 24.416], [2.624, 0.86, 20.906], [8.016, 3.818, 26.384], [6.267, 3.862, 24.421], [6.27, -0.139, 26.002], [6.187, 7.712, 20.79], [4.324, 1.701, 20.955], [3.524, 8.536, 20.146], [4.518, 1.006, 26.428], [1.019, 2.447, 24.902], [0.758, 6.697, 21.095], [2.642, 4.416, 18.821], [2.766, 3.858, 24.42], [7.888, 2.89, 22.749], [4.52, 7.696, 24.899], [2.769, 1.332, 24.611], [6.269, 6.583, 24.617], [2.766, 9.107, 24.415], [0.858, 1.595, 20.286], [9.149, 9.552, 18.905], [1.016, 9.066, 26.368], [1.019, 6.258, 26.428], [6.097, 3.309, 20.903], [1.867, 9.483, 15.431], [1.019, 7.695, 24.898], [2.909, 6.432, 21.796], [8.018, 2.452, 24.905], [9.624, 9.172, 22.318], [8.02, 6.26, 26.431], [4.519, 2.447, 24.902], [1.12, 2.813, 22.563], [9.873, 3.939, 22.275], [1.02, 1.007, 26.427], [9.767, 5.112, 26.006], [6.271, 1.334, 24.616], [7.774, 4.984, 16.144], [6.503, 9.232, 22.291], [6.27, 5.111, 26.006], [9.769, 1.335, 24.614], [1.017, 3.816, 26.373], [5.611, -0.655, 17.331], [7.977, 6.747, 20.281], [4.488, 2.681, 22.803], [2.768, 6.581, 24.613], [1.449, 2.907, 18.904], [8.018, 7.701, 24.902], [7.969, 7.778, 18.52], [4.577, 6.053, 19.869], [6.564, 2.697, 17.145], [2.048, 5.058, 16.711], [1.984, 9.007, 17.175], [9.507, 5.582, 21.076], [2.625, 5.034, 15.089], [6.801, 8.188, 15.066], [3.328, 3.645, 20.649], [2.338, 3.539, 14.416], [7.218, 5.231, 19.268], [7.217, 5.417, 22.038], [9.487, 4.511, 16.306], [10.123, 0.465, 21.63], [9.583, 2.833, 16.387], [10.26, 8.145, 15.16], [4.28, 7.305, 20.99], [10.289, 0.152, 14.159], [1.706, 5.98, 19.533], [4.289, 5.121, 15.298], [4.385, 4.277, 17.897], [4.255, 5.543, 12.591], [6.395, 1.109, 17.997], [8.073, 9.588, 20.723], [5.867, 0.497, 21.494], [0.501, 9.164, 14.057], [6.194, 4.107, 22.415], [5.903, 6.813, 17.247], [10.029, 5.162, 17.771], [10.497, 5.079, 15.017], [7.786, 1.01, 19.228], [9.899, 8.049, 20.364], [6.806, 8.438, 16.981], [8.213, 9.84, 17.146]]}, "run_times": ["melt and quench of 2 cells with the learned potential PET-MAD, 64 runs (178 atoms): 2,289 to 5,426 s each on 4 vCPUs (AMD EPYC, Intel Xeon).", "r²SCAN relaxation, 127 runs (178 atoms): 216 to 880 s each on 16 vCPUs (AMD EPYC, Intel Xeon).", "HSE06 single point, 4 runs (178 atoms): 954 to 1,669 s each on 16 vCPUs (AMD EPYC, Intel Xeon)."]}